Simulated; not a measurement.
{"formula": "LiVIrGa", "space_group": "F-43m", "property": "Bader charges", "method": {"name": "r²SCAN, with Bader's analysis of the density", "program": "our DFT code", "known_error": "In our tests on over 100 crystals, our DFT code's and VASP's mean charges of an element differed by 0.01 e in the median, and by about 0.3 e at most, in perchlorates, where our DFT code's match a calculation with all the electrons."}, "notes": ["A Bader charge is not an oxidation state: in a salt it's usually smaller, and in an alloy it also counts how the atoms share the space.", "Our own script averages the atoms' charges, and gives any maximum of the density on a bond between two like atoms of a non-metal or metalloid to those atoms.", "The values leave out spin–orbit coupling.", "The remaining notes are on the crystal's structure and ground state.", "In an intermetallic compound, boride, carbide or silicide of a transition metal, the gap in r²SCAN can be too wide as well as too narrow."], "values": {"mean_charges_e": {"Li": 0.83, "V": 1.1, "Ir": -2.04, "Ga": 0.11}, "mean_basin_volumes_Å3": {"Li": 2.9, "V": 10.9, "Ir": 24.5, "Ga": 14.2}}, "structure": {"cell": {"a": 5.944}, "sites": [["Li", "4a", 0, 0, 0], ["V", "4c", 0.25, 0.25, 0.25], ["Ir", "4b", 0.5, 0.5, 0.5], ["Ga", "4d", 0.75, 0.75, 0.75]], "relaxed_in": "r²SCAN", "starting_structure": "a calculated one from the Open Quantum Materials Database"}, "ground_state": {"method": "r²SCAN", "program": "our DFT code", "energy_above_hull_meV_per_atom": 0, "magnetic_order": "none"}, "run_times": {"this_property": ["Our DFT code, r²SCAN single point with Bader charges (4 atoms, 9×9×9 k-mesh): 15 s on 4 vCPUs (Intel Xeon)."]}}